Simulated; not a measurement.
{"formula": "C12H7Cl3", "space_group": "P-1", "property": "Bader charges", "method": {"name": "r²SCAN+rVV10, with Bader's analysis of the density", "program": "our DFT code", "known_error": "In our tests on over 100 crystals, our DFT code's and VASP's mean charges of an element differed by 0.01 e in the median, and by about 0.3 e at most, in perchlorates, where our DFT code's match a calculation with all the electrons."}, "notes": ["Sites are numbered by element in the order of the structure's list, and are given only where an element's atoms differ by 0.05 e or more.", "A Bader charge is not an oxidation state: in a salt it's usually smaller, and in an alloy it also counts how the atoms share the space.", "Our own script averages the atoms' charges, and gives any maximum of the density on a bond between two like atoms of a non-metal or metalloid to those atoms.", "The remaining notes are on the crystal's structure and ground state.", "In a crystal of molecules, the gap in r²SCAN+rVV10 was typically 35 to 45% narrower than by G₀W₀ in our tests."], "values": {"mean_charges_e": {"C": 0.02, "H": 0.06, "Cl": -0.23}, "charges_of_unlike_sites_e": {"C1": -0.02, "C2": 0.07, "C3": 0.04, "C4": -0.01, "C5": -0.03, "C6": 0.06, "C7": -0.04, "C8": -0.03, "C9": -0.03, "C10": 0.02, "C11": 0.1, "C12": 0.09, "H1": 0.11, "H2": 0.05, "H3": 0.06, "H4": 0.04, "H5": 0.05, "H6": 0.08, "H7": 0.05}, "mean_basin_volumes_Å3": {"C": 10.2, "H": 6.4, "Cl": 28.7}}, "structure": {"cell": {"a": 3.771, "b": 11.356, "c": 12.99, "alpha": 109.76, "beta": 93.7, "gamma": 98.73}, "sites": [["C", "2i", -0.0053, 0.0555, 0.2018], ["C", "2i", 0.0405, 0.7055, 0.8674], ["C", "2i", 0.0447, 0.2886, 0.2373], ["C", "2i", 0.0563, 0.8243, 0.7315], ["C", "2i", 0.072, 0.0473, 0.7629], ["C", "2i", 0.0831, 0.402, 0.1078], ["C", "2i", 0.1771, 0.8101, 0.6292], ["C", "2i", 0.1922, 0.0323, 0.661], ["C", "2i", 0.2448, 0.9132, 0.5941], ["C", "2i", 0.2505, 0.3986, 0.3167], ["C", "2i", 0.2933, 0.5085, 0.1878], ["C", "2i", 0.3739, 0.5071, 0.2935], ["H", "2i", 0.015, 0.4028, 0.026], ["H", "2i", 0.0211, 0.1389, 0.8145], ["H", "2i", 0.0988, 0.0434, 0.1239], ["H", "2i", 0.2216, 0.7177, 0.5771], ["H", "2i", 0.244, 0.1133, 0.6342], ["H", "2i", 0.3224, 0.3982, 0.3986], ["H", "2i", 0.3408, 0.9002, 0.5148], ["Cl", "2i", 0.3149, 0.8312, 0.9719], ["Cl", "2i", 0.3684, 0.3621, 0.604], ["Cl", "2i", 0.4513, 0.6401, 0.1548]], "relaxed_in": "r²SCAN+rVV10", "starting_structure": "a measured one from the Crystallography Open Database"}, "ground_state": {"method": "r²SCAN+rVV10", "program": "our DFT code", "energy_above_hull_meV_per_atom": 193, "magnetic_order": "none"}, "run_times": {"this_property": ["Our DFT code, r²SCAN+rVV10 single point with Bader charges (44 atoms, 90 k-points): 26 s on 16 vCPUs (AMD EPYC)."]}}